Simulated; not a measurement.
{"film": "amorphous Ga₂O₃", "defect": "one added H", "method": "Plane-wave PAW DFT in VASP 6.6.1, with the potentials In_d, Ga_d_GW, Zn, O and H, at 450 eV, in a periodic amorphous cell of about 72 metal atoms, made self-consistent at the one k-point (¼, ¼, ¼). Each run begins with a rough one in PBEsol, which in a charged cell gives a BRMIX warning, as it starts from neutral atoms. Every run is a single point at a structure that r²SCAN relaxed in our DFT code, in a cell that a learned potential had quenched. A defect's structure is a minimum from a search about one site. It needn't be the lowest there, nor its charge the stable one. The cell has one defect for about 100 O, and a uniform background cancels any charge. Its O are matched to the perfect film's by the least movement, which also names any vacant site, and a distance from the defect is from the nearest of that site and its H. The O K edge is the absorption of X-rays by one O's 1s electron, in the dipole approximation, as the mean of three polarisations. The cell is made self-consistent, without spin, with a whole 1s electron or half of one taken from that O and from the cell, in the meta-GGA r²SCAN or LAK. With that density held, the empty levels are found at four special k-points. A line's energy is its level, plus the cost in total energy of the whole hole in the same functional, plus one constant for each method, which puts crystalline ZnO's highest peak at 537.6 eV, the median of seven published spectra, which span 1.1 eV. Lines are Gaussians, 1 eV wide at half height, and there are no vibrations or excitations of a second electron. Everything is for 528 to 548 eV. The edge is where the cross-section first reaches 0.25 Mb, the mean energy is weighted by it, and a peak is a maximum that stands out by 3% of the highest. An initial-state shift is the depth of r²SCAN's 1s level with no hole, less the mean in the perfect cell. For that, the levels of the half of the atoms that lie furthest from the defect are aligned with the perfect cell's. The O is the hydroxyl's, or at a vacancy the one within 4 Å whose level the vacancy changes most, up or down. It's compared with the O at the same site of the perfect film. A film's spectrum would be the mean over all its O. The initial-state shifts aren't corrected for the charged defect's periodic images or background. In, Ga and Zn count as bonded to O within 2.65, 2.35 and 2.5 Å, and to H within 2.45, 2.2 and 2.25, and H to O within 1.3.", "film's_making": "The film is modelled by 8 cubic, periodic and stoichiometric cells of 180 atoms, with no surface and no hydrogen of their own. A learned potential cooled each from a melt, at 10 K/ps from 1,900 to 700 K, at no pressure. r²SCAN relaxed the cells to zero pressure, though a cube keeps a shear stress of about 1 GPa, and aged them: it put a vacancy (neutral, and +2) or a proton at each O, or a hydride beside each metal atom, relaxed, undid that and relaxed again, and kept any form that was over 0.04 eV lower with no O–O or metal–metal bond. A wider search can still find lower ones. A sputtered or ALD film isn't made so, and its structure may differ.", "known_errors": "At three sites in r²SCAN with a whole hole, a 3×3×3 mesh in place of the four k-points changed the cross-section by 1% on average, and moved the edge and peaks by at most 0.1 eV, though a faint peak can come or go. No larger cell was tried, and no second code has repeated a spectrum.", "lab_check": "Six measured peaks of crystalline β-Ga₂O₃, In₂O₃ and Mg(OH)₂ were compared with our nearest ones. On the scale that we had fixed beforehand, from the highest peaks of ZnO and MgO, r²SCAN's with a whole hole were 1.0 eV off on average, or 30% of the peaks' spacing, which misses our bar of 15%. That matched different peaks of MgO, so after seeing the spectra we set the scale here on ZnO alone. On it the miss is 0.5 eV (15%) with a whole hole in either functional, which is no fresh test. Half a hole does as well on the oxides, but gives no separate first peak in the hydroxide. The heights weren't checked, and we found no measured spectrum of a film like these or of a defect.", "series": "O K edges: added H atoms in amorphous Ga₂O₃", "cell": {"name": "cell 7, site 179", "atoms_with_no_defect": "Ga72 O108", "side_Å": 12.8, "film's_density_g/cm³": 5.26}, "charge": "+1", "hydrogen_is": "a hydroxyl", "atoms_within_4_Å_of_the_defect_or_described_below,_by_their_numbers_in_this_cell,_xyz_in_Å": "H 180: 0.00 0.00 0.00; O 99: -0.62 -0.30 0.75; O 90: 0.74 0.13 -1.32; Ga 59: 0.81 -1.71 -1.36; Ga 65: -2.23 -0.73 -0.05; Ga 36: -0.41 0.80 2.33; Ga 48: -0.62 1.05 -2.20; O 179: -1.89 -0.25 -1.83; O 156: 1.43 0.83 2.25; O 95: -0.60 -2.72 -0.60; O 96: -1.18 2.30 1.52; O 176: 1.63 2.55 0.02; Ga 71: 2.72 1.00 0.97; O 130: -0.86 2.69 -1.31; O 101: 1.82 -2.54 -0.05; Ga 47: -0.06 3.29 0.32; O 157: -1.20 -0.78 3.15; O 115: 3.31 0.62 -0.82; O 169: -3.43 0.42 0.71; Ga 27: 2.48 2.09 -1.60; Ga 58: 0.35 -3.71 0.69; O 152: -3.16 -2.25 -0.51; Ga 55: 0.19 -1.97 3.47", "O": "atom 99", "is": "a hydroxyl's O", "neighbours_(and_how_many_O_each_metal_has)": "Ga at 1.85 Å (4 O), Ga at 1.93 Å (5 O); H at 1.021 Å", "from_the_defect_Å": 1.02, "in_the_perfect_film": "Ga at 1.81 Å (4 O), Ga at 1.84 Å (4 O), Ga at 2.16 Å (5 O)", "moved_from_there_Å": 0.42, "initial-state_shift_in_r²SCAN_eV": 0.31, "of_which_the_change_from_the_perfect_film_eV": 0.83, "absorption_in_the_perfect_film": {"cross-section_in_Mb_at_every_0.5_eV_from_528_eV": {"r²SCAN, whole hole": "0.00 0.00 0.00 0.00 0.00 0.00 0.04 0.11 0.20 0.37 0.71 1.00 1.03 0.85 0.67 0.59 0.60 0.65 0.68 0.68 0.72 0.72 0.75 0.84 0.89 0.75 0.61 0.56 0.53 0.44 0.35 0.35 0.40 0.42 0.43 0.44 0.44 0.42 0.37 0.36 0.40", "r²SCAN, half a hole": "0.00 0.00 0.00 0.00 0.00 0.01 0.05 0.10 0.18 0.31 0.52 0.81 1.02 0.97 0.78 0.65 0.63 0.72 0.80 0.77 0.72 0.71 0.78 0.97 1.10 1.05 0.94 0.83 0.69 0.53 0.44 0.46 0.48 0.47 0.49 0.52 0.52 0.47 0.44 0.48 0.51", "LAK, whole hole": "0.00 0.00 0.00 0.00 0.00 0.01 0.05 0.13 0.21 0.40 0.73 0.97 0.98 0.81 0.63 0.55 0.58 0.65 0.65 0.66 0.69 0.68 0.71 0.82 0.87 0.72 0.57 0.54 0.52 0.44 0.36 0.35 0.40 0.42 0.42 0.44 0.42 0.39 0.36 0.35 0.39"}, "peaks_in_eV_(and_Mb)": {"r²SCAN, whole hole": "533.8 (1.05), 539.9 (0.89), 545.7 (0.45)", "r²SCAN, half a hole": "534.1 (1.03), 537.0 (0.80), 540.0 (1.11), 545.8 (0.53)", "LAK, whole hole": "533.7 (1.00), 539.9 (0.88), 545.5 (0.44)"}, "edge_eV": {"r²SCAN, whole hole": 532.21, "r²SCAN, half a hole": 532.29, "LAK, whole hole": 532.17}, "mean_energy_eV": {"r²SCAN, whole hole": 538.99, "r²SCAN, half a hole": 539.41, "LAK, whole hole": 538.97}}, "absorption_with_the_defect": {"cross-section_in_Mb_at_every_0.5_eV_from_528_eV": {"r²SCAN, whole hole": "0.00 0.00 0.00 0.00 0.00 0.00 0.00 0.00 0.00 0.03 0.08 0.21 0.50 0.75 0.73 0.62 0.57 0.56 0.66 0.87 0.98 0.99 1.00 1.02 0.97 1.13 1.29 1.11 0.79 0.60 0.59 0.54 0.44 0.41 0.44 0.46 0.45 0.44 0.44 0.42 0.40", "r²SCAN, half a hole": "0.00 0.00 0.00 0.00 0.00 0.00 0.00 0.00 0.01 0.04 0.08 0.18 0.35 0.58 0.70 0.66 0.55 0.47 0.48 0.57 0.76 0.92 0.94 0.85 0.79 0.85 1.08 1.35 1.42 1.36 1.20 0.88 0.67 0.62 0.59 0.55 0.53 0.55 0.56 0.54 0.49", "LAK, whole hole": "0.00 0.00 0.00 0.00 0.00 0.00 0.00 0.00 0.00 0.03 0.08 0.20 0.47 0.71 0.71 0.61 0.56 0.55 0.65 0.89 0.98 0.95 0.96 0.99 0.93 1.05 1.24 1.11 0.80 0.59 0.56 0.55 0.46 0.42 0.45 0.47 0.46 0.44 0.43 0.41 0.39"}, "peaks_in_eV_(and_Mb)": {"r²SCAN, whole hole": "534.7 (0.77), 539.4 (1.02), 541.0 (1.29), 545.5 (0.46)", "r²SCAN, half a hole": "535.0 (0.70), 538.8 (0.95), 541.9 (1.42)", "LAK, whole hole": "534.7 (0.73), 539.4 (0.99), 541.0 (1.24), 545.5 (0.47)"}, "edge_eV": {"r²SCAN, whole hole": 533.59, "r²SCAN, half a hole": 533.74, "LAK, whole hole": 533.62}, "mean_energy_eV": {"r²SCAN, whole hole": 540.16, "r²SCAN, half a hole": 540.9, "LAK, whole hole": 540.19}}, "change_from_the_perfect_film_eV": {"edge": {"r²SCAN, whole hole": 1.39, "r²SCAN, half a hole": 1.45, "LAK, whole hole": 1.45}, "mean energy": {"r²SCAN, whole hole": 1.17, "r²SCAN, half a hole": 1.49, "LAK, whole hole": 1.22}}, "run_times": ["r²SCAN ground state, with core levels and field gradients, in VASP, 2 runs (180 to 181 atoms): 446 to 1,113 s each on 16 vCPUs (AMD EPYC, Intel Xeon).", "r²SCAN single point with a core hole, and its absorption at that density, in VASP, 2 runs (180 to 181 atoms): 2,137 to 2,145 s each on 16 vCPUs (AMD EPYC, Intel Xeon).", "r²SCAN single point with half a core hole, and its absorption at that density, in VASP, 2 runs (180 to 181 atoms): 3,023 to 3,507 s each on 16 vCPUs (AMD EPYC).", "LAK single point with a core hole, and its absorption at that density, in VASP, 2 runs (180 to 181 atoms): 1,647 to 2,119 s each on 16 vCPUs (Intel Xeon).", "LAK ground state, with core levels and field gradients, in VASP, 2 runs (180 to 181 atoms): 530 to 594 s each on 16 vCPUs (AMD EPYC, Intel Xeon)."]}